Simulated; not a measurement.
{"formula": "BaLa2Se4", "space_group": "Cmcm", "property": "lattice thermal conductivity", "of": {"temperature_K": 300}, "method": {"name": "the phonons' Boltzmann equation with three-phonon, four-phonon and isotope scattering, and wave-like tunnelling between branches, on forces from r²SCAN+rVV10", "program": "The DFT code, phono3py 4.13 and FourPhonon 1.3, with our own scripts for the force constants", "known_error": "In our test of r²SCAN near 300 K on 44 crystals that are bonded in three dimensions, it lay typically 13% above single crystals' measured values and 50% above polycrystals', and one in ten was off by a factor of 2."}, "notes": ["The crystal is taken as perfectly ordered, and any mixing of its elements on one kind of site, as in a solid solution, would usually lower the conductivity, and greatly if their masses differ widely.", "The conductivity is a mean over directions, for the perfect lattice as it is at 0 K, whether or not that survives to this temperature.", "The force constants were fitted to the forces in 100 randomly displaced supercells, with Born charges found by perturbation theory with r²SCAN.", "The strongest bonds set the cubic forces' share, which says little of a loosely held atom.", "The carriers' medians are weighted by the heat that each mode carries, and that of the free path needn't be the product of the other two. These medians follow whichever modes still carry the heat, so more scattering can raise them.", "Branches are counted from the lowest at each wavevector.", "The phonons' mesh has 650 wavevectors, and a listed mode's share of the heat is that of all its equivalent wavevectors together. The modes nearest Γ also stand for the longer waves that the mesh misses, so their shares, and those of the lowest frequencies, depend on the mesh. The four-phonon rates are sampled at random, so the lifetime and share of a mode that is scattered mostly that way can be far off.", "Tunnelling between branches is in the conductivity, and is left out of the shares of the heat and of the medians.", "An element's sites are numbered in the order in which the structure lists them.", "Wavevectors q are in the reciprocal axes of the conventional cell.", "The remaining notes are on the crystal's structure and ground state.", "The gap in r²SCAN+rVV10 is typically 20 to 30% too narrow, by our tests."], "caution": "Some of these results are doubtful; see the notes after them.", "values": {"conductivity_W_per_m_K": 1.3, "conductivity_by_axis_W_per_m_K": {"a": 1.6, "b": 1.3, "c": 0.97}, "isotopically_pure_conductivity_W_per_m_K": 1.3, "conductivity_in_100_nm_grains_W_per_m_K": 1.1, "conductivity_by_axis_within_one_100_nm_grain_W_per_m_K": {"a": 1.4, "b": 1.0, "c": 0.85}, "frequency_below_which_heat_is_carried_in_100_nm_grains_cm-1": {"50%": 61, "90%": 154}, "percent_of_heat_by_the_lowest_three_branches_in_100_nm_grains": 19, "lattice_thermal_diffusivity_mm2_per_s": 1.0, "isochoric_heat_capacity_MJ_per_m3_K": 1.24, "heat_carriers": {"median_free_path_nm": 6.6, "median_speed_km_per_s": 1.6, "median_lifetime_ps": 4.4, "percent_of_heat_capacity_that_carries_half_the_heat": 3.7}, "frequency_below_which_heat_is_carried_cm-1": {"50%": 51, "90%": 146}, "percent_of_heat_by_frequency_cm-1": {"0 to 20": 17, "20 to 40": 22, "40 to 60": 18, "60 to 80": 15, "80 to 100": 9, "100 to 120": 6, "120 to 140": 2, "140 to 160": 4, "160 to 180": 4, "over 180": 3}, "percent_of_heat_by_branch": {"1": 6, "2": 10, "3": 7, "4": 20, "5": 5, "6": 4, "7 to 42": 49}, "modes_that_carry_the_most_heat": [{"branch": 4, "at": "q = (0, 1/5, 0)", "equivalent_wavevectors": 2, "frequency_cm-1": 17, "speed_km_per_s": 3.7, "lifetime_ps": 84, "percent_of_heat": 4.8}, {"branch": 4, "at": "q = (1/13, 0, 0)", "equivalent_wavevectors": 2, "frequency_cm-1": 24, "speed_km_per_s": 4.0, "lifetime_ps": 34, "percent_of_heat": 3.2}, {"branch": 4, "at": "q = (1/13, 1/5, 0)", "equivalent_wavevectors": 4, "frequency_cm-1": 31, "speed_km_per_s": 3.9, "lifetime_ps": 14, "percent_of_heat": 1.8}, {"branch": 4, "at": "q = (1/13, 1/5, 1/5)", "equivalent_wavevectors": 8, "frequency_cm-1": 34, "speed_km_per_s": 3.4, "lifetime_ps": 9.6, "percent_of_heat": 1.6}, {"branch": 2, "at": "q = (1/13, 1/5, 0)", "equivalent_wavevectors": 4, "frequency_cm-1": 16, "speed_km_per_s": 2.0, "lifetime_ps": 38, "percent_of_heat": 1.4}, {"branch": 1, "at": "q = (0, 1/5, 1/5)", "equivalent_wavevectors": 4, "frequency_cm-1": 11, "speed_km_per_s": 1.5, "lifetime_ps": 76, "percent_of_heat": 1.3}, {"branch": 4, "at": "q = (0, 2/5, 0)", "equivalent_wavevectors": 2, "frequency_cm-1": 34, "speed_km_per_s": 3.6, "lifetime_ps": 30, "percent_of_heat": 1.3}, {"branch": 2, "at": "q = (0, 1/5, 0)", "equivalent_wavevectors": 2, "frequency_cm-1": 11, "speed_km_per_s": 2.4, "lifetime_ps": 47, "percent_of_heat": 1.1}], "heat_capacity_weighted_anharmonic_linewidth_percent_of_frequency": 2.8, "that_linewidth_without_four_phonon_scattering_percent": 1.6, "cubic_forces_at_classical_thermal_displacements_percent_of_harmonic": 20, "four_phonon_percent_of_heat_carrying_phonons_scattering": 22, "tunnelling_percent_of_conductivity": 13}, "structure": {"cell": {"a": 4.364, "b": 14.355, "c": 14.494}, "sites": [["Ba", "4c", 0, 0.1124, 0.25], ["La", "8f", 0, 0.3661, 0.0686], ["Se", "4a", 0, 0, 0], ["Se", "4c", 0, 0.4511, 0.25], ["Se", "8f", 0, 0.2688, 0.616]], "relaxed_in": "r²SCAN+rVV10", "starting_structure": "a calculated one from the Alexandria database"}, "ground_state": {"method": "r²SCAN+rVV10", "program": "dft", "energy_above_hull_meV_per_atom": 39, "magnetic_order": "none"}, "notes_on_the_results": {"notes": ["The conductivity would be 46% higher without four-phonon scattering, and 2% lower in the relaxation-time approximation. The rise without four-phonon scattering is more than those collisions' share suggests, partly since it rests on modes with little other scattering, which are sampled coarsely.", "Our own correction for the longest sound waves, which phono3py's mesh samples poorly, gives 8% of the conductivity.", "The grains' walls are taken to scatter every phonon. The conductivity in grains includes 0.16 W/(m K) of tunnelling, which was calculated again with the walls' scattering added to the modes' widths. The values by axis within one grain include tunnelling.", "Tunnelling isn't calculated again for the mean values without four-phonon scattering and with one isotope of each element, but is held at 0.16 W/(m K).", "By the fitted force constants, the lowest optical mode at Γ is 9 cm⁻¹, with 55% of its kinetic energy on Se (38% on Se1 and 16% on Se3), 26% on La and 19% on Ba; and the lowest mode of the waves that double the cell, at q = (0, 0, 1/2), is 18 cm⁻¹, moving the atoms mostly along b, with 47% of its kinetic energy on Se (21% on Se3 and 19% on Se1), 39% on La and 14% on Ba. Under 40 cm⁻¹ the fit can be off by tens of cm⁻¹, and can hide a weak instability. A mode can be low because its atoms are heavy, so these shares needn't show which atom is held most loosely.", "In its harmonic spectrum, by frozen waves, a mode at Γ or on the zone's boundary is too soft, beside the calculation's noise, to be sure of its frequency or that it's real.", "The remaining notes are on the crystal's structure and ground state.", "The crystal lies 39 meV per atom above another structure of this formula, one from the Materials Project in space group I-42d."]}, "run_times": {"this_property": ["Drawing of randomly displaced supercells: 1 s on 4 vCPUs (AMD EPYC).", "r²SCAN+rVV10 single point, 104 runs: from 7 s (42 atoms, 4 k-points) to 2.4 min (70 atoms, 12 k-points) on 16 vCPUs, summing to 61 min.", "r²SCAN DFPT permittivity and Born charges with their ground state (14 atoms, 40 k-points, further k-points of its own for the field's response): 59 s on 16 vCPUs (Intel Xeon).", "phono3py and FourPhonon, phonon Boltzmann transport with three-phonon scattering and randomly sampled four-phonon processes, after a fit of force constants to given forces (14 atoms, 650 three-phonon q-points): 3.7 min on 16 vCPUs (Intel Xeon).", "Together these used 17 vCPU-hours."]}}